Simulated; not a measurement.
{"formula": "Y2Fe6Co6P7", "space_group": "P-6", "property": "plasma frequency and Fermi velocity", "method": {"name": "r²SCAN", "program": "The DFT code and BoltzTraP2 26.3.1", "known_error": "In our tests on 28 metals, its plasma frequencies missed the measured ones by 13% in the median and were mostly too high, most of all in the magnets Fe and FeSn, at 1.7 and 2.6 times the measured."}, "notes": ["BoltzTraP2 interpolated the bands from 260 irreducible k-points. The sums over the Fermi surface are at 300 K, without spin–orbit coupling. The plasma frequency is Drude's, unscreened. All electrons are taken to have one mean free path λ, which isn't calculated. Correlations that make electrons heavier are left out.", "These are the figures of the magnetic order that is given, and can change much with that order.", "The remaining notes are on the crystal's structure and ground state.", "r²SCAN puts the magnetic metals Cr, Fe and Co too low in energy beside many of their compounds, so one that has been made can seem unstable, most of all where that element is among its competing phases.", "r²SCAN can give a metal moments that are too large, or that the real one lacks, and can choose the wrong order."], "values": {"plasma_frequency_eV": 1.28, "rms_fermi_velocity_1e5_m_per_s": 1.43, "resistivity_times_mean_free_path_1e-16_ohm_m2": 47.7, "lowest_plasma_frequency_eV": 0.74, "highest_plasma_frequency_eV": 1.96, "resistivity_times_mean_free_path_along_best_axis_1e-16_ohm_m2": 21.8, "resistivity_times_mean_free_path_along_worst_axis_1e-16_ohm_m2": 117, "spin_polarisation_of_current_percent": 16}, "structure": {"cell": {"a": 8.976, "c": 3.61}, "sites": [["Y", "1a", 0, 0, 0], ["Y", "1d", "1/3", "2/3", 0.5], ["Fe", "3j", 0.1002, 0.3823, 0], ["Fe", "3j", 0.4496, 0.2412, 0], ["Co", "3k", 0.0377, 0.7643, 0.5], ["Co", "3k", 0.5102, 0.0599, 0.5], ["P", "1f", "2/3", "1/3", 0.5], ["P", "3j", 0.0692, 0.6223, 0], ["P", "3k", 0.2569, 0.0366, 0.5]], "relaxed_in": "r²SCAN", "starting_structure": "a guess, made by putting other elements into another crystal's structure, and relaxing or resizing it with learned potentials"}, "ground_state": {"method": "r²SCAN", "program": "dft", "energy_above_hull_meV_per_atom": 22, "magnetic_order": "ferrimagnetic"}, "notes_on_the_results": {"notes": ["The plasma frequency is 0.74 eV in the ab plane and 1.96 along c, with a root mean square of 1.28.", "The resistivity times λ is 117 × 10⁻¹⁶ Ω m² in the ab plane and 21.8 along c, with a harmonic mean of 47.7.", "The mean plasma frequency is 0.98 eV for the majority spin and 0.83 eV for the minority spin, which add in squares. In these sums the two spins have 0.31 and 0.06 states per eV and atom, with root-mean-square velocities of 1.19 and 2.33 × 10⁵ m/s. With one relaxation time, the current's spin polarisation is 16%, in favour of the majority spin."]}, "run_times": {"this_property": ["r²SCAN single point with band energies, 5 runs (21 atoms, 504 k-points, spin-polarised): from 46 s (bands at 120 k-points) to 2.7 min (bands at 320 k-points) on 16 vCPUs (AMD EPYC), summing to 9.2 min.", "BoltzTraP2, band interpolation and Boltzmann transport, 3 runs (21 atoms): from 7 s (18 bands, 42 irreducible k-points) to 8 s (19 bands, 260 irreducible k-points) on 4 vCPUs (AMD EPYC), summing to 23 s.", "Together these used 2.5 vCPU-hours."]}}